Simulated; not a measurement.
{"formula": "KBaAmWO6", "space_group": "F-43m", "property": "magnetic ordering temperature, exchange couplings and magnons", "method": {"name": "r²SCAN fit to collinear orders' energies, with a classical Monte Carlo", "program": "The DFT code and UppASD 6.0.2", "known_error": "Our tests had too few crystals with such spins to give its error."}, "notes": ["These values belong to the calculated collinear order, which may well not be the real one, and another order would have others.", "The couplings are from the energies of collinear orders, with the relaxed crystal held. 10 runs were made, in cells of up to 40 atoms. The k-meshes have 32 to 64 points. The order's distortion, which is averaged out of the structure, is left out of these runs too. It lowers the calculated order, so the model can understate that order's stability and its ordering temperature.", "The Curie–Weiss temperature is much rougher than an ordering temperature, and can have the wrong sign where couplings compete.", "With the same couplings, quantum spins S would have mean-field and Curie–Weiss temperatures (S + 1)/S times as large as these classical ones.", "The remaining notes are on the crystal's structure and ground state.", "Nearly all the compounds of Am from which the hull is built are copies of like elements' compounds, so a missing competing phase is likelier than usual.", "A partly filled 5f shell has several states in r²SCAN, and a calculation can end in one that is up to 0.1 eV per atom above the lowest, with another gap and another ranking of the magnetic orders. In our tests against measurement, r²SCAN bound trivalent americium too weakly, by about 0.8 eV for each Am atom, and tetravalent by 0.4. So it can make americium divalent where it really isn't.", "The ground state's moments on americium are the spins alone, without the orbital moments that spin–orbit coupling brings. In trivalent americium, the usual kind, the orbital moment cancels the spin, so americium may really have no moment.", "r²SCAN puts the filled 5f levels of americium too high and the empty ones too low, so the real gap may be much wider than r²SCAN's, as it was by 1.5 to 2 eV in our tests of three dioxides.", "The ground state's two gaps alone don't show whether spin–orbit coupling has inverted the bands.", "With spin–orbit coupling a gap in r²SCAN is usually too narrow, unless the bands are inverted, so it needn't be nearer the real one than the gap without.", "r²SCAN can choose the wrong magnetic order, or give one to a crystal that really has none."], "caution": "Some of these results are doubtful; see the notes after them.", "values": {"curie_temperature_K": null}, "structure": {"cell": {"a": 8.469}, "sites": [["K", "4a", 0, 0, 0], ["Ba", "4b", 0.5, 0.5, 0.5], ["Am", "4c", 0.25, 0.25, 0.25], ["W", "4d", 0.75, 0.75, 0.75], ["O", "24g", 0.5224, 0.25, 0.25]], "relaxed_in": "r²SCAN", "starting_structure": "a guess, made by putting other elements into another crystal's structure, with its cell estimated from like compounds, by learned potentials and a fit to DFT's volumes"}, "ground_state": {"method": "r²SCAN", "program": "dft", "energy_above_hull_meV_per_atom": 28, "magnetic_order": "ferromagnetic", "kind_of_order_is_decided_in_this_method": false}, "notes_on_the_results": {"notes": ["The fit is too poor for any of the figures below to be given as a value. Such a misfit comes from couplings of more than two spins, from orbitals that are filled differently in different orders, or from longer couplings than could be fitted.", "They are fitted to E = −Σ J e·e over pairs of unit vectors, so a positive J favours parallel spins. There are 2 couplings, out to 8.5 Å, which take in those of longer bonds. Of the couplings, 1 is too small to tell from none, and taken as none. The fit misses the energies by 28 meV per spin, where those energies span 80 meV per spin. The spins are Am 6.0 μB, by the orders' net moments. Spin–orbit coupling is left out, and the functional describes the f moments of Am badly, so what follows may be far from the truth.", "The chief couplings in meV, each with the first atom's number of such neighbours: Am–Am −1.97 (12 at 5.99 Å).", "All of one atom's couplings add up to: Am −23.6 meV.", "Cooled in UppASD, the model ends in a spiral or canted state, 16 meV per spin below this order. In that state the Am–Am pairs at 5.99 Å that are parallel in this order have a mean cosine of −0.33. The gain is under twice what the fit misses its own energies by, so it doesn't show which state is really lower.", "In a classical Monte Carlo (UppASD) the cooled state orders at 10 K, against 30 K in mean field. That state isn't the collinear order that was calculated. In one direction its order has next to no stiffness, since its layers or chains are hardly coupled or since couplings cancel, and a lone layer or chain of such spins never quite orders. So the Monte Carlo's figure is only an estimate: the temperature at which the order spreads across the finite sample that was simulated, or across one of its layers. Whether and where the real crystal orders would depend on its anisotropy and on quantum fluctuations, which are left out. The Curie–Weiss temperature is −91 K for these classical spins.", "The remaining notes are on the crystal's structure and ground state.", "A distortion to a lower symmetry strains the crystal by up to 1.0% and shifts atoms by up to 0.04 Å, which is averaged out in the structure that is given."]}, "run_times": {"this_property": ["r²SCAN single point, 4 runs (20 atoms, 64 k-points, spin-polarised): 89 s to 1.9 min each on 4 vCPUs (Intel Xeon), summing to 7.1 min.", "r²SCAN single point, 6 runs (40 atoms, spin-polarised): from 42 s (32 k-points) to 6.2 min (36 k-points) on 16 vCPUs (Intel Xeon), summing to 14 min.", "UppASD, classical Heisenberg Monte Carlo temperature scan with the model's ground state (4 spins and 24 couplings per cell, supercells of some thousands of spins): 58 s on 16 vCPUs (Intel Xeon).", "Together these used 4.5 vCPU-hours."]}}